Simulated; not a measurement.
{"film": "amorphous In–Zn oxide (In:Zn = 1:1)", "defect": "two H in an oxygen vacancy", "series": "Pairs of H in oxygen vacancies in amorphous In–Zn oxide (In:Zn = 1:1), from site to site", "method": "Plane-wave PAW DFT in our DFT code, at the one k-point (¼, ¼, ¼) and at the film's own fixed lattice. r²SCAN found the structures, with the middle of a smooth cutoff at 330 eV in the searches and then at 540 eV. HSE06, DD-PBE0 and HISS are single points at those structures, at 510 eV. DD-PBE0 has 1/ε∞ = 0.248 of exact exchange, by the film's calculated ε∞, and HISS is a double range-separated hybrid. An even number of electrons was relaxed without spin, and then tested for a lower magnetic state in r²SCAN, but in the hybrids only at saddles with a narrow gap. \"HSE06, relaxed\" is no single point, but has each structure converged again in HSE06. At each charge DFT relaxed starting structures about the site, and for a full shell that stayed there a learned potential proposed more. The lowest form at the site was taken, which needn't be the lowest in the cell. Where hops were searched, it then settled, step by step, into any lower minimum that it reaches with its electrons kept, either over less than 0.2 eV or, if that minimum is no hop away, by a way no higher than its lowest hop. Values are for the settled form unless they say otherwise. At charge 0 only forms with both H on metals were searched, and others may lie lower. At +2, which was searched less widely, the pair is H₂, or one H on metal with a hydroxyl near it. A formation energy has the Fermi level at the conduction edge, counts O from ½O₂ and H from ½H₂ at rest, and has Kumagai and Oba's correction for a charge's images. A level (q/q′) is the Fermi level at which those charges tie. Levels are counted from the same method's conduction edge in the perfect cell, with its atoms at rest, so a negative one is in the gap and a positive one in the band. That edge is at Γ, from a 2×2×2 mesh. Electrons that spread over more than a quarter of the atoms are the band's, and give no value. Atoms' shares and charges, lengths and harmonic wavenumbers are r²SCAN's. A free energy adds the ideal gas and three modes for each atom that comes or goes, and no other change in the film's vibrations or edges. To see whether the glass itself had relaxed, each full shell's form was undone, with any missing O put back in the best of up to 25 holes. A form one hop away wasn't, and may include such a gain. It's the end of one of the lowest few hops, and others may end lower. In, Ga and Zn count as bonded to O within 2.65, 2.35 and 2.5 Å, and to H within 2.45, 2.2 and 2.25. A bond to O is broken or made if it passes that by 0.15 Å on both sides. Coordinates are in Å from the O, the vacant site, the H or the middle of two H.", "film's_making": "The film is modelled by 7 cubic, periodic and stoichiometric cells of 162 atoms, with no surface and no hydrogen of their own. A learned potential cooled each from a melt, at 10 K/ps from 1,900 to 700 K, at no pressure. 5 more of this film's cells were dropped for beginning to crystallise. r²SCAN relaxed the cells to zero pressure, though a cube keeps a shear stress of about 1 GPa, and aged them: it put a vacancy (neutral, and +2) or a proton at each O, or a hydride beside each metal atom, relaxed, undid that and relaxed again, and kept any form that was over 0.04 eV lower with no O–O or metal–metal bond. A wider search can still find lower ones. A sputtered or ALD film isn't made so, and its structure may differ.", "known_errors": "At 34 sites r²SCAN's search was repeated with twice the effort and another seed. Of their 60 forms, 49 kept their energy within 0.05 eV. Seven came out lower, by up to 0.4 eV (about 30% of r²SCAN's gap), and four higher, by up to 0.75. Forms in five compositions were relaxed again in cells eight times as large, in r²SCAN at the lower cutoff and with no new search. Some bare vacancies then gave their electrons to the band, and fell by 0.4 to 1.5 eV (30% of r²SCAN's gap or more), so the small cell can hold forms that a film wouldn't. They were all three neutral ones whose filled level lay within 0.3 eV of the conduction edge, three of 13 from there to 0.7, and seven of nine at +1 within 0.6, but none of 13 deeper forms. With electrons kept at the defect, 39 levels moved by 0.05 eV (root mean square; 4% of that gap), and 81 formation energies by 0.06, but 20 others, in which more than five atoms move over 0.5 Å, by 0.18 (15%). At the same structures, 16 r²SCAN levels differed in VASP by 0.04 eV, and 40 formation energies by 0.07 (root mean squares; 3 and 5% of the gap). From each method's conduction edge, 29 levels lay on average 0.57 eV higher in r²SCAN than in the RPA with G₀W₀'s edge, and 0.40 higher in HSE06 (19 and 14% of G₀W₀'s gap). DD-PBE0's and HISS's differed from the RPA's by 2 and 5% of it (root mean squares), though their gaps are 17% wider.", "lab_check": "We found no measured thermodynamic level or formation energy of this defect in an amorphous film, so those and their trends with composition are unchecked. HSE06's gap of amorphous InGaZnO₄ is 21% under measured ones, and DD-PBE0's and HISS's are 8 to 9% over.", "cell": {"atoms": "In36 Zn36 O90", "side_Å": 12.78, "film's_density_g/cm³": 6.32}, "site": "cell 6, site 82 (In3), an O that was chosen at random, apart from its cell's others", "that_O_in_the_perfect_film": {"its_metals_(and_how_many_O_each_has)": "In at 2.08 Å (5 O), In at 2.12 Å (6 O), In at 2.15 Å (6 O)", "Bader_charge_e": -1.27, "electron's_potential_energy_over_the_mean_at_O_eV": 0.04, "atoms_within_3.5_Å_xyz": "O 0.00 0.00 0.00; In 1.01 -0.97 -1.54; In -1.12 1.26 -1.28; In -0.01 -0.35 2.12; O -0.57 -0.31 -2.78; O 1.04 -2.19 1.85; O 0.68 2.67 -1.63; O -2.02 -1.12 2.24; O -0.45 1.68 2.73; Zn -3.10 -0.03 0.97; O 2.74 -1.71 -0.43; O 2.14 0.31 2.56; O -1.68 2.93 0.05; O -3.21 0.61 -0.92; Zn 2.80 -1.32 1.48"}, "cell's_gap_eV": {"r²SCAN": 0.87, "HSE06": 1.94, "DD-PBE0": 2.61, "HISS": 2.83, "HSE06, relaxed": 2.01}, "calculated_static_permittivity_in_the_correction": 14.6, "charges": [{"charge": "+2", "starting_structures": "31, of which 1 went to another place or bonding", "hydrogen_is": "one H on metal and a hydroxyl", "hydrogen": [{"nearest_O_Å": 2.701, "its_metals": "In at 1.91 Å (5 O), In at 1.99 Å (5 O)", "other_H_Å": 2.701, "Bader_charge_e": -0.46}, {"nearest_O_Å": 1.009, "next_O_Å": 1.64, "between_those_O_Å": 2.6, "nearest_O's_metals": "In at 2.11 Å (5 O), In at 2.28 Å (5 O), In at 2.36 Å (5 O)", "other_H_Å": 2.701, "Bader_charge_e": 0.64}], "from_the_chosen_site_Å": 1.05, "film's_change": {"furthest_move": "O by 1.37 Å", "move_over_0.5_Å": "7 O, 5 In and 1 Zn", "bonds_broken": "5 In–O and 2 Zn–O", "bonds_made": "7 In–O and 4 Zn–O"}, "H's_wavenumbers_cm⁻¹": [2894, 1398, 1214, 881, 653, 642], "formation_energy_eV": {"r²SCAN": 1.25, "HSE06": 1.54, "DD-PBE0": 2.13, "HISS": 2.67, "HSE06, relaxed": 1.57}, "of_which_the_images'_correction_in_r²SCAN_eV": 0.23, "to_add_for_a_free_energy_eV": {"note": "Those two gases can't be in equilibrium together. In H₂, water sets a far lower potential for O, which wasn't calculated."}}, {"charge": "+1", "starting_structures": "2, of which 1 trapped their charge elsewhere in the film and 1 gave electrons to the conduction band", "no_form": "r²SCAN found none here, and the hybrids weren't tried."}, {"charge": "0", "starting_structures": "38", "hydrogen_is": "two H on metals", "hydrogen": [{"nearest_O_Å": 2.658, "its_metals": "In at 1.95 Å (5 O), In at 1.95 Å (5 O)", "other_H_Å": 2.789, "Bader_charge_e": -0.47}, {"nearest_O_Å": 2.707, "its_metals": "Zn at 1.67 Å (3 O), In at 1.93 Å (5 O)", "other_H_Å": 2.789, "Bader_charge_e": -0.46}], "from_the_chosen_site_Å": 1.08, "film's_change": {"furthest_move": "O by 1.63 Å", "move_over_0.5_Å": "6 O, 3 Zn and 2 In", "bonds_broken": "2 In–O and 5 Zn–O", "bonds_made": "4 In–O and 5 Zn–O"}, "H's_wavenumbers_cm⁻¹": [1587, 1393, 909, 686, 641, 515], "formation_energy_eV": {"r²SCAN": 3.2, "HSE06": 3.19, "DD-PBE0": 3.18, "HISS": 3.59, "HSE06, relaxed": 3.18}, "a_lower_form_one_hop_away": {"hop": "from two H on metals to one H on metal and a hydroxyl", "barrier_in_r²SCAN_eV": 1.26, "formation_energy_eV": {"r²SCAN": 2.18, "HSE06": 2.02, "DD-PBE0": 2.02, "HISS": 2.44, "HSE06, relaxed": 2.0}}, "to_add_for_a_free_energy_eV": {"note": "Those two gases can't be in equilibrium together. In H₂, water sets a far lower potential for O, which wasn't calculated."}}], "level_(+2/0)_from_the_conduction_edge_eV": {"r²SCAN": 0.97, "HSE06": 0.82, "DD-PBE0": 0.53, "HISS": 0.46, "HSE06, relaxed": 0.8}, "that_level_with_the_lower_forms_one_hop_away_eV": {"r²SCAN": 0.46, "HSE06": 0.24, "DD-PBE0": -0.05, "HISS": -0.12, "HSE06, relaxed": 0.22}, "stable_charge_at_the_conduction_edge,_before_any_hop": {"r²SCAN": "+2", "HSE06": "+2", "DD-PBE0": "+2", "HISS": "+2", "HSE06, relaxed": "+2"}, "those_methods_agree_on_it": true, "notes": ["At charge +2, the film doesn't go back once the defect is undone, but in r²SCAN stays 0.15 eV over where it began.", "At charge 0, the film doesn't go back once the defect is undone, but in r²SCAN stays 0.17 eV over where it began.", "In DD-PBE0 and HISS, the other charge is the stable one after that hop."], "note_on_the_runs": "A run of rough relaxations has up to four, with the time of all and the steps of the longest.", "run_times": ["rough r²SCAN relaxations of a search, in our DFT code, 42 runs (162 to 163 atoms): 49 to 1,392 s each on 8 vCPUs (AMD EPYC, Intel Xeon).", "relaxations with a learned potential, and not DFT, 2 runs (163 atoms): 6 to 7 s each on one shared H100.", "r²SCAN relaxation and single point, in our DFT code, 5 runs (162 to 163 atoms): 153 to 282 s each on 8 vCPUs (AMD EPYC).", "single points in HSE06, DD-PBE0, HISS, with the search for lower states, in our DFT code, 3 runs (162 to 163 atoms): 35 to 44 s each on one H200.", "HSE06 relaxation and single point, in our DFT code, 3 runs (162 to 163 atoms): 18 to 21 s each on one H200.", "r²SCAN force constants by finite differences, in our DFT code, 3 runs (162 to 163 atoms): 185 to 391 s each on 8 vCPUs (AMD EPYC).", "the molecule O₂ in each method, in our DFT code (2 atoms): 44 s on one H200.", "the molecule H₂ in each method, in our DFT code (2 atoms): 56 s on one H200.", "single points in r²SCAN, HSE06, DD-PBE0, HISS, with the search for lower states, in our DFT code (162 atoms): 113 s on one H200.", "single points in HSE06, with the search for lower states, in our DFT code (162 atoms): 34 s on one H200."]}